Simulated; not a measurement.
{"formula": "CaV2O4", "space_group": "P2_1/m", "property": "electronic permittivity and Born charges", "method": {"name": "HSE06 perturbation theory, with the ions held, on the structure from r²SCAN+U (U = 1 eV on V), in its magnetic order", "program": "dft", "known_error": "In our tests of HSE06 on 15 magnetic insulators, beside four in which it gave no value or didn't finish, the electronic permittivity was typically 6% from the measured one, and no crystal's mean error was much over 10%, except in two compounds of Eu, whose values were 20 and 51% too high."}, "notes": ["The indices and the reflectance, at normal incidence, hold well below the gap and above the vibrations, and the polarisability is by Clausius and Mossotti's relation. A single permittivity is a mean over directions, and the single index and the reflectance follow from the mean electronic permittivity. The principal indices are listed lowest first, and the birefringence is their spread.", "Tensors have x along a and y in the plane of a and b, and a Born tensor is that of the atom at its site's listed position, with a row for each direction of the field. An element's sites are numbered in the structure's order.", "The structure's stability wasn't tested in HSE06.", "The remaining notes are on the crystal's structure and ground state.", "In our tests on oxides, the gap in r²SCAN with a U missed measured ones by 0.5 eV on average, and was about as often too wide as too narrow.", "r²SCAN+U can choose the wrong magnetic order, or give one to a crystal that really has none."], "caution": "Some of these results are doubtful; see the notes after them.", "structure": {"cell": {"a": 5.117, "b": 11.111, "c": 5.898, "beta": 90.62}, "sites": [["Ca", "2e", 0.1586, 0.25, 0.2589], ["Ca", "2e", 0.5309, 0.25, 0.762], ["V", "2a", 0, 0, 0], ["V", "2c", 0, 0, 0.5], ["V", "4f", 0.4886, 0.5103, 0.7502], ["O", "4f", 0.1557, 0.5995, 0.749], ["O", "4f", 0.18, 0.588, 0.2505], ["O", "4f", 0.3372, 0.104, 0.5133], ["O", "4f", 0.3372, 0.1048, 0.0053]], "relaxed_in": "r²SCAN+U (U = 1 eV on V)", "starting_structure": "a calculated one from the Materials Project"}, "values": {"electronic_permittivity": 4.17, "refractive_index": 2.04, "principal_refractive_indices": [1.845, 2.079, 2.187], "birefringence": 0.342, "reflectance_below_the_gap": 0.117, "electronic_polarisability_Å3_per_formula_unit": 10.3, "electronic_permittivity_tensor": [[4.6, 0, 0.23], [0, 3.4, 0], [0.23, 0, 4.5]], "born_charges_e": [{"site": "Ca1", "mean": 2.6, "tensor": [[2.07, 0, -0.01], [0, 3.69, 0], [0.01, 0, 2.03]]}, {"site": "Ca2", "mean": 2.6, "tensor": [[2.02, 0, 0.01], [0, 3.68, 0], [-0.04, 0, 2.09]]}, {"site": "V1", "mean": 2.99, "tensor": [[3.22, -0.19, 0.3], [-0.01, 1.66, 0], [0.26, 0.2, 4.08]]}, {"site": "V2", "mean": 2.82, "tensor": [[2.86, -0.29, -0.52], [0, 1.66, 0.04], [-0.55, 0.03, 3.93]]}, {"site": "V3", "mean": 3.21, "tensor": [[4.31, -0.19, 0.66], [0.04, 1.77, 0.31], [0.56, 0.38, 3.56]]}, {"site": "O1", "mean": -2.17, "tensor": [[-2.39, 0.06, -0.22], [0.24, -1.64, -0.04], [0.02, -0.15, -2.49]]}, {"site": "O2", "mean": -2.27, "tensor": [[-2.6, -0.28, -0.15], [-0.24, -1.64, -0.04], [-0.03, -0.05, -2.58]]}, {"site": "O3", "mean": -2.12, "tensor": [[-2.19, -0.11, -0.12], [0, -1.91, 0.07], [-0.28, 0.05, -2.25]]}, {"site": "O4", "mean": -2.15, "tensor": [[-2.22, -0.09, -0.06], [0.02, -1.92, 0.14], [-0.1, -0.01, -2.32]]}]}, "ground_state": {"method": "r²SCAN+U", "program": "dft", "energy_above_hull_meV_per_atom": 23, "magnetic_order": "antiferromagnetic"}, "notes_on_the_results": {"notes": ["Where the gap without exact exchange is narrow or closed, as it is here, HSE06's electronic permittivity can be far off.", "The remaining notes are on the crystal's structure and ground state.", "The crystal's relaxation began in space group P2_1 with 28 atoms in the primitive cell, and ended within 0.03 Å of the higher symmetry of space group P2_1/m.", "The crystal lies 23 meV per atom above another structure of this formula, one from the Materials Project in space group P2_1/c."]}, "run_times": {"this_property": ["HSE06 single point (56 atoms, 16 k-points, spin-polarised): 2.8 h on 16 vCPUs (Intel Xeon).", "HSE06 DFPT permittivity and Born charges with their ground state (56 atoms, 16 k-points, further k-points of its own for the field's response, spin-polarised): 78 min on 32 vCPUs (Intel Xeon).", "Together these used 86 vCPU-hours."]}}